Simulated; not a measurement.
{"material": "amorphous Al₇₄Lu₂₆ oxide", "family": "amorphous high-κ oxides", "design": {"base": "Al", "second": "Lu", "second_percent": 26, "third": null, "third_percent": 0, "fourth": null, "fourth_percent": 0, "nitrogen": 0}, "nominal_atomic_percent": {"Al": 29.6, "Lu": 10.4, "O": 60.0}, "method": "One cell of this glass, which learned potentials quenched from the melt and DFT then relaxed. One cell's values scatter about the glass's. Springs kept the hot anions from pairing. So fast a quench leaves more disorder than a real glass has, and the composition may really crystallise or unmix. VASP then calculated the cells in r²SCAN+rVV10 at one k-point, without spin. A cell counts as relaxed if no force is over 0.15 eV/Å. A learned potential proposes how the ions follow a strain or a field, and directions in which it slides are pinned. That can leave one cell's modulus a fifth too high. The moduli are Voigt's averages, an upper bound. Neighbours are counted within 1.32 times the cation's usual distance to its three nearest anions, and their means are over the cations. The mean bond length averages each kind of bond's median. The formation energy is from the elements' crystals and molecules, whose runs had their own cutoff and k-meshes, with no correction. The electrons' responses are plain r²SCAN's. The spectrum is of independent electrons on a finer mesh, with the empty bands raised by HSE06's shift. Tauc's line is fitted where α is 30,000 to 200,000 per cm, and no gap is given where it ends well below the cells' lowest transitions. The index is at 633 nm, from ε∞ in a finite field, with that spectrum's dispersion.", "check_against_measurements": {"summary": "Against measurements on dense films and bulk glasses of oxides and oxynitrides, this method's mean error, and its root-mean-square error in a change, were: density 1% low and 5% (45 cases); Young's modulus 18% low and 21% (29 cases); index 1% high and 3% (34 cases); dielectric constant κ 3% low and 37% (76 cases); Tauc gap 13% low and 23% (31 cases, and 1 with no value). Over amorphous materials of all sorts, they were 1% high and 2% for 50 bond lengths, and 1% high and 13% for 53 coordination numbers. No formation energy or thermal conductivity was compared.", "properties": {"density": {"bar": "met", "least_change_taken_as_resolved": "12%"}, "Young's modulus": {"bar": "missed, with an error in a change of 21% (23% among films), against a bar of 11% and 64% for predicting no change", "least_change_taken_as_resolved": "26%"}, "refractive index": {"bar": "missed, with an error in a change of 4.1% among films, against a bar of 3.5% and 19% for predicting no change", "least_change_taken_as_resolved": "7%"}, "dielectric constant κ": {"bar": "missed, with an error in a change of 37% (45% among films), against a bar of 15% and 90% for predicting no change", "least_change_taken_as_resolved": "57%"}, "Tauc gap": {"bar": "missed, with an error in a change of 23%, against a bar of 9% and 39% for predicting no change", "least_change_taken_as_resolved": "26%"}, "mean bond length": {"bar": "missed, with an error in a change of 2.7% among films, against a bar of 2% and 22% for predicting no change", "least_change_taken_as_resolved": "4%"}, "mean coordination number": {"bar": "missed, with an error in a change of 13% (15% among films), against a bar of 10% and 69% for predicting no change", "least_change_taken_as_resolved": "17%"}}}, "atoms_in_the_cell": {"Al": 29, "Lu": 11, "O": 60}, "density_g_per_cm3": 5.391, "youngs_modulus_gpa": 148.394, "mean_coordination": 5.15, "mean_bond_length_angstrom": 1.978, "formation_energy_ev_per_atom": -3.391, "static_dielectric_constant": 12.613, "refractive_index": 1.789, "tauc_gap_ev": 5.463, "bulk_modulus_gpa": 108.746, "shear_modulus_gpa": 58.305, "electronic_dielectric_constant": 3.143, "hse06_gap_between_levels_at_gamma_ev": 5.202, "failures": [], "structure_from_the_learned_potential": {"cubic_cell_side_angstrom": 10.429, "positions_angstrom": {"Al": [[6.907, 4.006, 2.833], [8.956, 7.027, 9.168], [4.062, 1.509, 9.656], [1.594, 8.091, 7.373], [9.003, 8.179, 4.631], [1.672, 3.752, 1.166], [7.444, 8.782, 7.203], [5.247, 5.129, 4.655], [4.596, 8.738, 1.095], [6.285, 1.456, 1.553], [4.796, 7.399, 6.513], [1.575, 2.776, 4.764], [9.515, 4.898, 1.03], [0.202, 9.973, 2.351], [4.397, 5.534, 1.612], [1.268, 5.455, 8.837], [4.333, 6.553, 9.445], [7.496, 2.318, 4.912], [3.599, 9.14, 9.026], [9.735, 2.444, 2.511], [4.731, 1.666, 4.838], [10.411, 5.447, 6.186], [8.668, 3.482, 7.447], [7.3, 9.547, 10.253], [2.533, 5.916, 5.061], [0.298, 5.707, 3.441], [1.195, 2.684, 8.135], [7.257, 5.718, 6.858], [9.009, 1.778, 10.216]], "Lu": [[7.903, 7.263, 1.768], [3.416, 0.943, 2.351], [1.69, 7.078, 1.076], [5.93, 9.53, 4.203], [6.82, 4.038, 9.959], [2.946, 0.384, 6.914], [4.286, 4.026, 7.496], [1.272, 0.273, 10.256], [6.308, 1.323, 7.718], [2.681, 8.793, 4.194], [10.178, 0.411, 5.561]], "O": [[2.521, 1.602, 8.791], [3.159, 2.328, 4.068], [5.504, 5.315, 2.936], [5.191, 5.394, 0.027], [9.844, 6.614, 4.765], [0.214, 1.91, 4.009], [6.265, 3.596, 4.587], [8.019, 2.469, 8.853], [6.27, 3.188, 1.421], [4.474, 2.116, 6.544], [8.795, 9.125, 6.136], [4.534, 0.177, 8.484], [1.354, 1.941, 6.403], [3.979, 10.39, 5.061], [4.916, 8.172, 9.696], [3.866, 7.155, 5.015], [3.179, 9.658, 0.311], [6.834, 4.231, 7.677], [6.482, 0.981, 5.457], [1.033, 4.557, 4.899], [7.283, 9.94, 8.509], [7.775, 7.133, 7.819], [6.401, 8.879, 1.212], [3.736, 4.655, 5.418], [8.652, 2.156, 6.232], [8.538, 8.295, 10.298], [5.571, 1.172, 3.181], [5.178, 2.745, 9.082], [2.351, 4.122, 8.317], [0.01, 1.651, 9.144], [9.017, 3.181, 0.83], [10.1, 6.471, 1.907], [5.972, 8.727, 6.287], [2.538, 6.62, 9.486], [10.066, 0.981, 1.44], [7.532, 8.084, 3.688], [6.143, 6.214, 5.661], [4.856, 1.001, 0.69], [8.718, 4.937, 6.283], [1.77, 10.267, 3.019], [1.344, 9.337, 5.982], [7.603, 0.773, 0.487], [3.828, 7.175, 1.437], [3.46, 8.373, 7.336], [8.482, 5.611, 10.106], [0.736, 4.848, 0.042], [1.537, 6.437, 6.518], [8.125, 2.547, 3.29], [10.417, 4.102, 7.745], [9.77, 9.533, 3.791], [4.313, 9.285, 2.795], [0.142, 6.911, 8.456], [2.211, 2.108, 0.93], [1.763, 9.436, 8.576], [2.876, 4.786, 1.741], [4.777, 6.131, 7.804], [8.06, 5.168, 2.248], [1.802, 6.694, 3.55], [0.303, 4.03, 2.414], [0.603, 8.917, 1.021]]}}, "structure_relaxed_by_dft": {"cubic_cell_side_angstrom": 10.414, "positions_angstrom": {"Al": [[6.922, 3.988, 2.82], [8.965, 7.032, 9.134], [4.085, 1.547, 9.61], [1.572, 8.093, 7.387], [8.988, 8.18, 4.639], [1.701, 3.76, 1.199], [7.43, 8.755, 7.175], [5.231, 5.106, 4.641], [4.577, 8.689, 1.148], [6.172, 1.41, 1.513], [4.789, 7.374, 6.521], [1.588, 2.794, 4.781], [9.558, 4.912, 0.98], [0.07, 9.976, 2.32], [4.467, 5.436, 1.605], [1.336, 5.506, 8.843], [4.418, 6.58, 9.515], [7.49, 2.317, 4.901], [3.59, 9.089, 9.023], [9.734, 2.483, 2.492], [4.751, 1.676, 4.838], [10.408, 5.424, 6.136], [8.674, 3.475, 7.433], [7.142, 9.489, 10.216], [2.527, 5.891, 5.048], [0.313, 5.744, 3.379], [1.197, 2.73, 8.143], [7.283, 5.697, 6.824], [8.974, 1.738, 10.212]], "Lu": [[7.887, 7.248, 1.779], [3.314, 0.936, 2.428], [1.716, 7.312, 1.028], [5.906, 9.483, 4.166], [6.931, 4.008, 9.995], [2.939, 0.41, 6.924], [4.353, 4.052, 7.523], [1.242, 0.293, 10.253], [6.339, 1.311, 7.698], [2.629, 8.763, 4.257], [10.142, 0.445, 5.565]], "O": [[2.525, 1.673, 8.832], [3.159, 2.326, 4.111], [5.577, 5.331, 2.945], [5.301, 5.377, 0.03], [9.856, 6.627, 4.723], [0.264, 1.918, 3.966], [6.208, 3.543, 4.574], [8.029, 2.426, 8.815], [6.231, 3.144, 1.446], [4.504, 2.115, 6.556], [8.787, 9.129, 6.138], [4.505, 0.17, 8.511], [1.348, 1.974, 6.415], [3.949, 10.395, 5.049], [5.024, 8.23, 9.702], [3.858, 7.128, 5.02], [3.053, 9.381, 0.353], [6.877, 4.233, 7.688], [6.492, 0.958, 5.427], [1.057, 4.562, 4.874], [7.251, 9.904, 8.475], [7.834, 7.113, 7.747], [6.358, 8.933, 1.332], [3.731, 4.641, 5.437], [8.645, 2.139, 6.221], [8.369, 8.231, 10.251], [5.533, 1.135, 3.162], [5.234, 2.743, 9.094], [2.373, 4.167, 8.281], [0.004, 1.655, 9.118], [9.005, 3.195, 0.786], [10.11, 6.517, 1.85], [5.956, 8.698, 6.27], [2.611, 6.676, 9.466], [9.93, 1.001, 1.427], [7.516, 8.022, 3.722], [6.119, 6.166, 5.673], [4.688, 0.958, 0.709], [8.72, 4.9, 6.204], [1.687, 10.103, 2.924], [1.305, 9.349, 5.996], [7.476, 0.763, 0.426], [3.897, 7.065, 1.359], [3.449, 8.352, 7.329], [8.572, 5.565, 9.999], [0.822, 4.857, 0.048], [1.512, 6.45, 6.496], [8.158, 2.625, 3.316], [10.406, 4.125, 7.727], [9.659, 9.578, 3.785], [4.223, 9.215, 2.818], [0.216, 6.989, 8.514], [2.038, 2.057, 1.037], [1.776, 9.479, 8.545], [3.048, 4.549, 1.812], [4.828, 6.162, 7.853], [8.054, 5.145, 2.149], [1.839, 6.679, 3.496], [0.288, 4.086, 2.395], [0.38, 8.98, 0.922]]}}, "run_times": ["melt and quench on the learned potential PET-MAD-S 1.6 (with VASP's single points, to correct its pressure), 6 runs (100 atoms): 4,341 to 7,969 s each on 4 vCPUs (AMD EPYC, Intel Xeon).", "r²SCAN+rVV10 relaxation in VASP, 6 runs (100 atoms): 760 to 1,348 s each on 16 vCPUs (AMD EPYC, Intel Xeon).", "r²SCAN response to a field in VASP, 4 runs (100 atoms): 1,438 to 3,463 s each on 16 vCPUs (AMD EPYC, Intel Xeon).", "r²SCAN+rVV10 force constants in VASP, 4 runs (100 atoms): 467 to 1,064 s each on 16 vCPUs (AMD EPYC, Intel Xeon).", "r²SCAN+rVV10 elastic constants in VASP, 6 runs (100 atoms): 730 to 1,558 s each on 16 vCPUs (AMD EPYC, Intel Xeon).", "HSE06 levels in VASP, 4 runs (100 atoms): 122 to 455 s each on 16 vCPUs (AMD EPYC, Intel Xeon).", "r²SCAN optical spectrum in VASP, 4 runs (100 atoms): 502 to 1,339 s each on 16 vCPUs (AMD EPYC)."]}